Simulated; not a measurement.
{"formula": "FePd2Pt6", "space_group": "P4_2/mnm", "property": "plasma frequency and Fermi velocity", "method": {"name": "r²SCAN", "program": "The DFT code and BoltzTraP2 26.3.1", "known_error": "In our tests on 28 metals, its plasma frequencies missed the measured ones by 13% in the median and were mostly too high, most of all in the magnets Fe and FeSn, at 1.7 and 2.6 times the measured."}, "notes": ["BoltzTraP2 interpolated the bands from 3456 irreducible k-points. The sums over the Fermi surface are at 300 K, without spin–orbit coupling. The plasma frequency is Drude's, unscreened. All electrons are taken to have one mean free path λ, which isn't calculated. Correlations that make electrons heavier are left out.", "These are the figures of the magnetic order that is given, and can change much with that order.", "The remaining notes are on the crystal's structure and ground state.", "r²SCAN puts the magnetic metals Cr, Fe and Co too low in energy beside many of their compounds, so one that has been made can seem unstable, most of all where that element is among its competing phases.", "r²SCAN can give a metal moments that are too large, or that the real one lacks, and can choose the wrong order."], "values": {"plasma_frequency_eV": 5.2, "rms_fermi_velocity_1e5_m_per_s": 4.35, "resistivity_times_mean_free_path_1e-16_ohm_m2": 9.34, "lowest_plasma_frequency_eV": 5.14, "highest_plasma_frequency_eV": 5.32, "resistivity_times_mean_free_path_along_best_axis_1e-16_ohm_m2": 8.91, "resistivity_times_mean_free_path_along_worst_axis_1e-16_ohm_m2": 9.57, "spin_polarisation_of_current_percent": 15}, "structure": {"cell": {"a": 8.316, "c": 3.877}, "sites": [["Fe", "2a", 0, 0, 0], ["Pd", "4f", 0.3372, 0.3372, 0], ["Pt", "4g", 0.3377, 0.6623, 0], ["Pt", "8i", 0.0012, 0.3292, 0]], "relaxed_in": "r²SCAN", "starting_structure": "a guess, made by putting other elements into another crystal's structure, and relaxing or resizing it with learned potentials"}, "ground_state": {"method": "r²SCAN", "program": "dft", "energy_above_hull_meV_per_atom": 4, "magnetic_order": "ferromagnetic"}, "notes_on_the_results": {"notes": ["The plasma frequency is 5.14 eV in the ab plane and 5.32 along c, with a root mean square of 5.20.", "The resistivity times λ is 9.57 × 10⁻¹⁶ Ω m² in the ab plane and 8.91 along c, with a harmonic mean of 9.34.", "The mean plasma frequency is 3.94 eV for the majority spin and 3.39 eV for the minority spin, which add in squares. In these sums the two spins have 0.36 and 0.46 states per eV and atom, with root-mean-square velocities of 4.99 and 3.79 × 10⁵ m/s. With one relaxation time, the current's spin polarisation is 15%, in favour of the majority spin."]}, "run_times": {"this_property": ["r²SCAN single point with band energies, 37 runs (18 atoms, 350 k-points, spin-polarised): from 35 s (bands at 96 k-points) to 3.2 min (bands at 231 k-points) on 16 vCPUs, summing to 65 min.", "BoltzTraP2, band interpolation and Boltzmann transport, 5 runs (18 atoms, 30 bands): from 11 s (42 irreducible k-points) to 40 s (1,326 irreducible k-points) on 4 vCPUs (AMD EPYC), summing to 1.7 min.", "BoltzTraP2, band interpolation and Boltzmann transport (18 atoms, 30 bands, 3,456 irreducible k-points): 79 s on 32 vCPUs (Intel Xeon).", "Together these used 18 vCPU-hours."]}}